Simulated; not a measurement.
{"formula": "GdCoSi3", "space_group": "I4mm", "property": "plasma frequency and Fermi velocity", "method": {"name": "r²SCAN", "program": "The DFT code and BoltzTraP2 26.3.1", "known_error": "In our tests on 28 metals, its plasma frequencies missed the measured ones by 13% in the median and were mostly too high, most of all in the magnets Fe and FeSn, at 1.7 and 2.6 times the measured."}, "notes": ["BoltzTraP2 interpolated the bands from 2100 irreducible k-points. The sums over the Fermi surface are at 300 K, without spin–orbit coupling. The plasma frequency is Drude's, unscreened. All electrons are taken to have one mean free path λ, which isn't calculated. Correlations that make electrons heavier are left out.", "These are the figures of the magnetic order that is given, and can change much with that order.", "The remaining notes are on the crystal's structure and ground state.", "r²SCAN can choose the wrong magnetic order in a metal."], "structure": {"cell": {"a": 4.053, "c": 9.51}, "sites": [["Gd", "2a", 0, 0, 0], ["Co", "2a", 0, 0, 0.3428], ["Si", "2a", 0, 0, 0.5749], ["Si", "4b", 0, 0.5, 0.2419]], "relaxed_in": "r²SCAN", "starting_structure": "a calculated one from the Materials Project"}, "values": {"plasma_frequency_eV": 3.42, "rms_fermi_velocity_1e5_m_per_s": 4.91, "resistivity_times_mean_free_path_1e-16_ohm_m2": 22.5, "lowest_plasma_frequency_eV": 2.62, "highest_plasma_frequency_eV": 3.76, "resistivity_times_mean_free_path_along_best_axis_1e-16_ohm_m2": 19.5, "resistivity_times_mean_free_path_along_worst_axis_1e-16_ohm_m2": 32.2}, "ground_state": {"method": "r²SCAN", "program": "dft", "energy_above_hull_meV_per_atom": 0, "magnetic_order": "antiferromagnetic"}, "notes_on_the_results": {"notes": ["The plasma frequency is 3.76 eV in the ab plane and 2.62 along c, with a root mean square of 3.42.", "The resistivity times λ is 19.5 × 10⁻¹⁶ Ω m² in the ab plane and 32.2 along c, with a harmonic mean of 22.5."]}, "run_times": {"this_property": ["r²SCAN single point with band energies, 12 runs (10 atoms, 576 k-points, spin-polarised): from 15 s (bands at 60 k-points) to 52 s (bands at 700 k-points) on 16 vCPUs (AMD EPYC), summing to 7.2 min.", "BoltzTraP2, band interpolation and Boltzmann transport, 5 runs (10 atoms, 10 bands): from 7 s (60 irreducible k-points) to 40 s (2,100 irreducible k-points) on 4 vCPUs (AMD EPYC), summing to 76 s.", "Together these used 2.0 vCPU-hours."]}}